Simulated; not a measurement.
{"formula": "TaCoPd2", "space_group": "Amm2", "property": "orbital make-up of the electronic states", "method": {"name": "r²SCAN, with Löwdin's projections of the states", "program": "our DFT code", "known_error": "In our tests on 61 crystals, our DFT code and VASP agreed within 0.05 eV on a centre and 1 point on a share nine times in ten, but another choice of orbitals often changes a share by 10 to 60% of itself, and typically moves a centre by 0.1 eV, or by 0.3 for an early metal's d and 0.7 for a metal's p."}, "notes": ["Our DFT code projects the states on free atoms' orbitals, made orthogonal by Löwdin's method, and our own script averages over energy, so counts and shares are approximate.", "A shell's centre is the mean energy of the middle 80% of its filled states, over all its element's atoms, and its marks are the means around their 10% and 90% points. Its count includes its share of the bonds, so a formally empty shell has one too.", "Energies are from the Fermi level, and states are counted down to −12 eV, or −17 for Ta 5d. A shell may have gaps between its marks, so its centre is a mean and needn't be a level. Weight in a distant band can pull a mark far out, and the centre too.", "Densities of states are of both spins, and are converged to about 5%, except beside narrow peaks and in dips. Those at the Fermi level are averaged over about 0.1 eV, so beside a steep edge they take in its tail.", "The rest of the states lies in shells that aren't named, such as most elements' outer s, or in no orbital, as between the atoms. Most metals' empty p shells aren't projected on, so their neighbours' counts and shares take in part of that weight.", "These states are calculated without spin–orbit coupling, which would split Ta 5d.", "The remaining notes are on the crystal's structure and ground state.", "r²SCAN puts the magnetic metals Cr, Fe and Co too low in energy beside many of their compounds, so one that has been made can seem unstable, most of all where that element is among its competing phases.", "r²SCAN can give a metal moments that are too large, or that the real one lacks, and can choose the wrong order."], "values": {"filled_shells": {"Ta 5d": {"electrons_per_atom": 3.9, "centre_eV": -3.32, "lower_mark_eV": -6.0, "upper_mark_eV": -0.8}, "Co 3d": {"electrons_per_atom": 7.8, "centre_eV": -2.25, "lower_mark_eV": -4.3, "upper_mark_eV": -0.9}, "Pd 4d": {"electrons_per_atom": 9.2, "centre_eV": -4.23, "lower_mark_eV": -6.0, "upper_mark_eV": -2.1}}, "states_at_the_fermi_level_per_eV_per_atom": 0.51, "mean_states_per_eV_per_atom_in_ranges_from_the_fermi_level": {"−1.5 to 0 eV": 0.78, "−0.3 to 0 eV": 0.31, "0 to 0.3 eV": 0.7, "0 to 1.5 eV": 0.88}, "shares_at_the_fermi_level_percent": {"Ta 5d": 34, "Co 3d": 28, "Pd 4d": 21, "the rest": 17}, "states_at_the_fermi_level_per_eV_per_atom_of_its_element": {"Ta 5d": 0.69, "Co 3d": 0.58, "Pd 4d": 0.21}}, "structure": {"cell": {"a": 4.45, "b": 5.451, "c": 9.444}, "sites": [["Ta", "2a", 0, 0, 0], ["Ta", "2b", 0.5, 0, 0.3297], ["Co", "4d", 0, 0.2528, 0.2479], ["Pd", "2a", 0, 0, 0.4963], ["Pd", "2b", 0.5, 0, 0.8309], ["Pd", "4e", 0.5, 0.2509, 0.5869]], "relaxed_in": "r²SCAN", "starting_structure": "a guess, made by putting other elements into another crystal's structure, and relaxing or resizing it with learned potentials"}, "ground_state": {"method": "r²SCAN", "program": "our DFT code", "energy_above_hull_meV_per_atom": 108, "magnetic_order": "antiferromagnetic"}, "notes_on_the_results": {"notes": ["Within 1.5 eV of the Fermi level the density of states, per eV and atom and averaged over about 0.1 eV, is highest (1.24) at −1.25 eV. Within 1.5 eV of the Fermi level it is lowest (0.23) at −0.25 eV."]}, "run_times": {"this_property": ["Our DFT code, r²SCAN single point with density of states (16 atoms, 224 k-points, 1,260-point k-mesh for the density of states, spin-polarised): 3.2 min on 16 vCPUs (AMD EPYC)."]}}